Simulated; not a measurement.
{"material": "amorphous SiO₂/largely crystalline HfO₂ with an oxide layer of 50% Nb and 50% Tm, at 10.9×10¹⁴ cations/cm²", "family": "thinner and thicker dipole layers between amorphous silica and largely crystalline hafnia", "design": {"dopant": "Nb", "codopant": "Tm", "share": 50, "cations": 12}, "added_cations_1e14_per_cm2": {"Nb": 5.44, "Tm": 5.44}, "method": "Learned potentials made this structure. NEP89 quenched the two films, and PET-MAD relaxed them, and then, with every mass set to 25 u, melted the middle of the stack at 5000 K, held it at 3200 K for 4.5 ps, cooled it to 1400 K in 9 ps and then to 100 K, and relaxed it. r²SCAN in our DFT code at 500 eV (PAW, Γ point, dipole correction) then relaxed it for up to 12 steps, towards 0.12 eV/Å. Atoms tagged 0 stayed where the potentials put them, and those tagged 2 moved as one body. The undoped stacks' and crystalline oxides' values were calculated beforehand in our DFT code, with the same PAW files. A threshold shift is the vacuum step of a blank, which is the same stack with a layer of HfO₂, less this stack's. The learned potential is poor for open 4f shells, so it melted Lu in place of Tm, and only the DFT relaxation tells the two apart. There Tm is trivalent, with its 4f electrons held in the core, so their levels are left out of the gap. The blank's layer has as many cations as this one. What HSE06 adds to the blank is taken from a blank with eight. No cell was tested for whether bonds still join the silica to the hafnia.", "check_against_measurements": "At this dose the method failed its check. With La, Al and Y, mean shifts from the blank were 0.37 V off, where predicting no shift gives 0.29, though the three came out in the measured order. From the stack with no layer, which wasn't the check's zero, they were 0.20 V off. The measured values were interpolated or scaled from other doses, and the other elements and quantities are unchecked at this one. No measured shift was compared for Nb. No measured shift was compared for Tm.", "limits": "There is no silicon channel, gate metal or fixed charge, and the layer was put at the interface by hand. The potentials have no explicit long-range electrostatics. PET-MAD's energies favour large dipoles more than r²SCAN's do, so it probably exaggerates differences between layers. The slab's free faces can set its gap. The melt's height is fixed by an assumed volume for each oxide, which the added thickness mostly repeats.", "note": "This is one small glass. Its step scatters from glass to glass by 0.6 to 1.2 V, depending on the layer, so only the mean of many is a prediction. A state's shares are as our DFT code divides it among the atoms, and another division would give other shares.", "caution": "Some of these results are doubtful; see the notes after them.", "zero_of_the_shifts": "The blank only adds HfO₂ to HfO₂, which should shift nothing, yet its vacuum step lies 0.41 ± 0.05 V from that of the stack with no layer, for an unknown cause. So the zero of these shifts is unsure by about that much, and those from the blank were mostly more negative than the measured ones. This layer's mean shift is negative from the blank and positive from the stack with no layer, so the calculation doesn't show which way it moves a threshold.", "threshold_shift_of_all_cells_V": {"mean": -0.107, "standard_error": 0.078, "cells": 128, "mean_from_the_stack_with_no_layer": 0.303}, "r2SCAN": {"vacuum_step_hafnia_less_silica_eV": -0.235, "slab_gap_eV": 2.614, "highest_filled_state_shares": {"O": 0.95, "Si": 0.0, "Hf": 0.05, "Nb": 0.0, "Tm": 0.0}, "lowest_empty_state_shares": {"O": 0.3, "Si": 0.03, "Hf": 0.01, "Nb": 0.65, "Tm": 0.01}, "threshold_shift_V": -2.016, "largest_force_left_eV_per_angstrom": 0.074, "dopants": {"Nb": {"effective_coordination_number": 5.13, "oxygen_bond_angstrom": 1.946, "share_of_its_oxygens_on_Si": 0.29, "share_of_its_oxygens_on_Hf": 0.45}, "Tm": {"effective_coordination_number": 5.24, "oxygen_bond_angstrom": 2.204, "share_of_its_oxygens_on_Si": 0.42, "share_of_its_oxygens_on_Hf": 0.38}}, "Si_O_Si_bridges": 40, "oxygens_on_one_Si": 16, "O_O_bonds": 0}, "structure_from_the_learned_potentials": {"cell_angstrom": [10.5, 10.5, 31.0], "elements": "O O O O O Si Si Si Si O Si Si O O O O O O O O Si Si O O Si Si O O O O Si O O Si Si O O Si O O Si Si Si Si O Si O O O O O O Si Si O O O Si O O O O O Si O O O O O Si O O Hf O Hf Hf Hf Hf O O O O O O O O O O O Hf O O O O O O O O O O O O O O Hf Hf Hf O O O O O Hf Hf Hf O O O O O Hf Hf Hf Hf Hf Hf O Hf O Hf Hf O O O O O Hf Hf O O Hf O O O O O Nb O Tm O O O O O Tm Tm O O O Tm O O Nb O O Nb Tm O O Nb Nb O O Tm O O O Nb O O", "tags": "011010011110010011100101011000111100001111111011100001110000000000111001221111211121211221222121121212211212212121211212122122221122111121222112111111111111111111111111111111111111", "positions_angstrom": [[1.5, 6.109, 8.782], [8.632, 9.53, 15.024], [6.979, 7.052, 14.947], [9.453, 1.032, 5.455], [6.328, 9.064, 16.48], [4.208, 8.184, 6.46], [9.647, 2.476, 6.25], [8.377, 4.164, 14.27], [0.566, 7.548, 12.017], [4.411, 9.973, 11.244], [8.832, 4.153, 9.281], [3.072, 6.487, 8.648], [7.533, 4.379, 8.151], [7.359, 2.968, 14.59], [8.498, 3.562, 5.836], [2.8, 2.696, 7.774], [1.946, 1.65, 9.885], [10.414, 3.545, 9.376], [0.609, 1.018, 13.758], [9.347, 2.106, 7.813], [7.524, 4.675, 6.564], [5.403, 2.616, 17.13], [7.769, 8.031, 7.893], [2.021, 3.196, 14.018], [6.704, 9.218, 7.923], [0.013, 6.704, 9.133], [3.228, 5.151, 15.799], [3.265, 4.152, 5.689], [8.193, 6.123, 6.18], [9.105, 8.671, 5.653], [1.131, 3.009, 10.296], [5.115, 2.67, 13.353], [8.94, 0.824, 10.005], [7.793, 1.723, 10.814], [9.963, 10.041, 5.966], [0.976, 9.902, 5.447], [5.645, 8.907, 6.738], [2.952, 1.328, 8.638], [6.369, 1.14, 10.401], [0.502, 2.728, 11.762], [2.779, 5.394, 11.347], [0.664, 2.585, 13.337], [6.381, 6.208, 13.717], [6.547, 1.911, 13.632], [1.621, 6.272, 12.055], [2.338, 2.895, 6.217], [5.518, 7.08, 12.701], [3.516, 6.488, 10.294], [8.045, 3.278, 10.398], [3.351, 7.867, 7.813], [0.69, 3.065, 6.085], [9.98, 10.101, 7.588], [4.397, 5.188, 6.328], [5.296, 10.496, 10.048], [5.953, 9.182, 9.352], [2.269, 4.147, 10.483], [5.934, 4.643, 6.124], [2.359, 10.478, 6.062], [3.961, 5.355, 7.896], [3.424, 9.337, 5.64], [2.252, 0.192, 7.694], [2.692, 1.472, 5.467], [4.458, 0.77, 8.902], [8.807, 7.499, 6.786], [10.143, 7.243, 7.65], [4.354, 6.725, 5.713], [0.171, 7.705, 10.414], [9.301, 5.692, 9.56], [7.664, 5.209, 13.251], [9.003, 0.622, 8.37], [7.481, 0.161, 7.94], [1.558, 8.788, 12.496], [3.948, 5.044, 25.125], [5.098, 3.293, 25.549], [8.353, 8.707, 21.514], [5.674, 3.363, 20.203], [2.25, 5.226, 17.717], [4.807, 6.543, 16.332], [10.348, 3.303, 25.553], [1.419, 0.007, 21.664], [4.582, 5.21, 20.389], [1.493, 3.361, 21.852], [2.656, 3.301, 25.5], [9.462, 6.966, 21.761], [5.419, 5.045, 23.736], [2.318, 0.299, 15.865], [6.784, 6.688, 21.856], [5.418, 8.546, 23.733], [10.345, 10.302, 25.548], [8.022, 1.53, 21.367], [7.903, 10.3, 25.499], [7.945, 8.55, 23.542], [5.419, 1.548, 23.731], [6.079, 1.16, 16.959], [2.654, 10.298, 25.496], [9.263, 3.369, 21.478], [0.993, 6.72, 17.898], [2.698, 1.553, 23.541], [9.641, 1.543, 19.804], [2.696, 8.552, 23.536], [6.832, 1.833, 19.838], [5.096, 10.297, 25.546], [5.093, 6.795, 25.548], [6.301, 6.492, 17.808], [5.757, 6.794, 20.059], [1.284, 10.303, 24.023], [2.748, 1.598, 21.485], [7.947, 5.049, 23.544], [10.344, 6.799, 25.549], [10.074, 8.736, 19.972], [7.902, 6.803, 25.499], [6.766, 3.359, 21.925], [6.537, 3.297, 24.024], [0.077, 3.415, 19.975], [1.287, 3.303, 24.025], [4.057, 0.321, 20.69], [7.635, 7.86, 19.789], [7.948, 1.552, 23.542], [6.924, 10.249, 21.884], [7.906, 3.3, 25.5], [2.889, 4.91, 21.446], [3.946, 8.546, 25.122], [9.196, 8.55, 25.127], [8.353, 5.242, 21.489], [6.533, 6.796, 24.024], [9.2, 5.049, 25.128], [2.652, 6.802, 25.492], [3.952, 1.546, 25.124], [1.664, 6.539, 21.748], [7.912, 5.119, 17.759], [6.535, 10.298, 24.023], [0.168, 8.552, 23.737], [4.07, 3.078, 21.43], [9.1, 1.466, 16.178], [1.832, 4.772, 19.672], [1.537, 3.319, 17.238], [9.2, 1.552, 25.128], [0.533, 6.97, 20.175], [0.17, 1.555, 23.737], [2.697, 5.047, 23.539], [1.282, 6.801, 24.02], [9.374, 10.431, 21.574], [8.656, 7.104, 17.248], [0.168, 5.051, 23.735], [3.741, 8.122, 15.999], [9.39, 3.762, 18.166], [3.914, 9.198, 19.816], [3.615, 10.069, 17.946], [1.879, 8.73, 17.328], [3.648, 4.859, 12.602], [1.658, 1.854, 19.77], [9.889, 7.312, 13.054], [7.666, 1.695, 12.436], [7.145, 4.956, 19.753], [4.575, 10.152, 15.83], [2.524, 1.475, 17.821], [8.317, 9.966, 17.834], [0.875, 10.459, 18.219], [4.431, 2.704, 18.463], [3.865, 8.35, 12.267], [6.454, 3.85, 17.222], [9.826, 5.366, 19.967], [0.291, 0.041, 20.073], [5.339, 5.237, 14.606], [4.331, 7.823, 21.016], [7.78, 0.228, 16.086], [10.174, 3.175, 16.347], [3.818, 6.326, 18.059], [4.309, 2.674, 15.878], [3.862, 3.881, 14.294], [1.64, 9.949, 14.291], [5.511, 8.6, 18.94], [2.156, 8.476, 19.558], [9.121, 7.525, 14.995], [8.805, 4.863, 15.702], [3.497, 9.711, 13.888], [6.357, 0.556, 14.494], [7.363, 8.372, 17.931], [0.792, 8.641, 15.305], [9.883, 3.454, 13.983]]}, "structure_after_r2SCAN": {"cell_angstrom": [10.5, 10.5, 31.0], "elements": "O O O O O Si Si Si Si O Si Si O O O O O O O O Si Si O O Si Si O O O O Si O O Si Si O O Si O O Si Si Si Si O Si O O O O O O Si Si O O O Si O O O O O Si O O O O O Si O O Hf O Hf Hf Hf Hf O O O O O O O O O O O Hf O O O O O O O O O O O O O O Hf Hf Hf O O O O O Hf Hf Hf O O O O O Hf Hf Hf Hf Hf Hf O Hf O Hf Hf O O O O O Hf Hf O O Hf O O O O O Nb O Tm O O O O O Tm Tm O O O Tm O O Nb O O Nb Tm O O Nb Nb O O Tm O O O Nb O O", "tags": "011010011110010011100101011000111100001111111011100001110000000000111001221111211121211221222121121212211212212121211212122122221122111121222112111111111111111111111111111111111111", "positions_angstrom": [[1.5, 6.109, 8.782], [8.875, 9.714, 14.756], [7.195, 6.999, 14.884], [9.453, 1.032, 5.455], [6.77, 9.167, 16.365], [4.208, 8.184, 6.46], [9.647, 2.476, 6.25], [8.616, 4.106, 14.23], [0.677, 7.512, 11.916], [4.51, 10.034, 11.282], [8.872, 4.182, 9.266], [3.072, 6.487, 8.648], [7.533, 4.379, 8.151], [7.542, 2.951, 14.559], [8.498, 3.562, 5.836], [2.8, 2.696, 7.774], [1.927, 1.622, 9.859], [10.479, 3.601, 9.308], [0.942, 0.927, 13.52], [9.347, 2.106, 7.813], [7.524, 4.675, 6.564], [5.773, 2.743, 17.023], [7.769, 8.031, 7.893], [2.185, 3.166, 13.967], [6.704, 9.218, 7.923], [0.026, 6.729, 9.131], [3.437, 5.188, 15.609], [3.265, 4.152, 5.689], [8.193, 6.123, 6.18], [9.105, 8.671, 5.653], [1.197, 3.042, 10.219], [5.268, 2.72, 13.262], [8.985, 0.814, 9.994], [7.856, 1.739, 10.783], [9.963, 10.041, 5.966], [0.976, 9.902, 5.447], [5.645, 8.907, 6.738], [2.952, 1.328, 8.638], [6.423, 1.196, 10.341], [0.598, 2.826, 11.697], [2.778, 5.357, 11.29], [0.863, 2.522, 13.233], [6.673, 6.163, 13.595], [6.678, 1.945, 13.585], [1.425, 6.041, 11.838], [2.338, 2.895, 6.217], [5.897, 7.043, 12.524], [3.518, 6.521, 10.286], [8.12, 3.289, 10.374], [3.351, 7.867, 7.813], [0.69, 3.065, 6.085], [9.98, 10.101, 7.588], [4.397, 5.188, 6.328], [5.341, 10.547, 10.048], [5.96, 9.2, 9.355], [2.443, 4.084, 10.369], [5.934, 4.643, 6.124], [2.359, 10.478, 6.062], [3.961, 5.355, 7.896], [3.424, 9.337, 5.64], [2.252, 0.192, 7.694], [2.692, 1.472, 5.467], [4.458, 0.77, 8.902], [8.807, 7.499, 6.786], [10.143, 7.243, 7.65], [4.354, 6.725, 5.713], [0.212, 7.789, 10.346], [9.312, 5.722, 9.56], [7.945, 5.151, 13.181], [9.003, 0.622, 8.37], [7.481, 0.161, 7.94], [1.847, 8.581, 12.391], [4.429, 5.132, 25.028], [5.579, 3.381, 25.452], [8.838, 8.802, 21.428], [6.102, 3.477, 20.106], [2.649, 5.231, 17.619], [5.273, 6.442, 16.244], [10.829, 3.391, 25.456], [1.887, 0.078, 21.553], [5.042, 5.361, 20.437], [1.949, 3.429, 21.775], [3.137, 3.389, 25.403], [9.94, 7.041, 21.639], [5.899, 5.133, 23.638], [2.655, 0.264, 15.686], [7.28, 6.805, 21.756], [5.898, 8.634, 23.636], [10.825, 10.39, 25.451], [8.45, 1.628, 21.254], [8.383, 10.388, 25.402], [8.425, 8.638, 23.444], [5.9, 1.636, 23.634], [6.49, 1.308, 16.824], [3.134, 10.386, 25.399], [9.726, 3.476, 21.338], [1.461, 6.77, 17.784], [3.178, 1.641, 23.444], [10.041, 1.626, 19.673], [3.176, 8.64, 23.439], [7.27, 1.958, 19.724], [5.576, 10.385, 25.449], [5.574, 6.883, 25.451], [6.766, 6.607, 17.708], [6.214, 6.906, 19.997], [1.764, 10.391, 23.926], [3.175, 1.702, 21.39], [8.427, 5.137, 23.447], [10.825, 6.887, 25.452], [10.563, 8.827, 19.876], [8.382, 6.891, 25.402], [7.226, 3.446, 21.817], [7.018, 3.385, 23.927], [0.481, 3.503, 19.801], [1.767, 3.391, 23.928], [4.43, 0.488, 20.411], [8.068, 8.041, 19.693], [8.429, 1.64, 23.446], [7.393, 10.342, 21.77], [8.386, 3.388, 25.403], [3.313, 4.983, 21.368], [4.427, 8.634, 25.025], [9.677, 8.638, 25.03], [8.81, 5.334, 21.381], [7.013, 6.884, 23.927], [9.68, 5.137, 25.031], [3.133, 6.89, 25.395], [4.432, 1.634, 25.027], [2.123, 6.629, 21.65], [8.347, 5.202, 17.671], [7.015, 10.386, 23.926], [0.648, 8.64, 23.64], [4.514, 3.157, 21.312], [9.502, 1.528, 16.059], [2.237, 4.867, 19.598], [1.912, 3.345, 17.229], [9.681, 1.64, 25.031], [0.993, 7.036, 20.075], [0.65, 1.643, 23.64], [3.178, 5.135, 23.442], [1.762, 6.889, 23.923], [9.84, 10.54, 21.481], [9.074, 7.175, 17.119], [0.648, 5.139, 23.638], [4.171, 8.009, 16.057], [9.781, 3.801, 18.038], [4.35, 9.295, 19.662], [4.031, 10.112, 17.763], [2.251, 8.777, 17.21], [3.692, 5.01, 12.565], [2.054, 1.953, 19.684], [9.994, 7.422, 12.96], [7.782, 1.708, 12.388], [7.565, 5.065, 19.656], [4.929, 10.068, 15.689], [2.985, 1.523, 17.758], [8.786, 10.019, 17.634], [1.346, 10.526, 18.156], [4.855, 2.774, 18.392], [4.152, 8.216, 12.112], [6.776, 4.028, 17.1], [10.214, 5.477, 19.777], [0.727, 0.161, 19.992], [5.581, 5.218, 14.438], [4.86, 8.035, 20.938], [8.119, 0.348, 15.976], [10.591, 3.226, 16.213], [4.389, 5.959, 17.951], [4.608, 2.801, 15.833], [4.018, 3.932, 14.231], [1.952, 9.872, 14.159], [5.907, 8.631, 18.757], [2.665, 8.443, 19.398], [9.335, 7.706, 14.905], [9.098, 4.842, 15.619], [3.779, 9.448, 13.834], [6.499, 0.567, 14.391], [7.768, 8.458, 17.831], [1.066, 8.63, 15.211], [10.076, 3.335, 13.926]]}, "notes_on_the_results": {"known_limit": "Where our DFT code holds a lanthanide's 4f shell in the core, it uses pslibrary's PAW files with an added f projector. That projector was set by agreement with VASP, so a repeat in VASP isn't wholly independent. "}, "run_times": ["melt and quench of 2 cells with the learned potential PET-MAD, 64 runs (180 atoms): 2,581 to 5,042 s each on 4 vCPUs (AMD EPYC, Intel Xeon).", "r²SCAN relaxation in our DFT code, 128 runs (180 atoms): 157 to 736 s each on 16 vCPUs (AMD EPYC, Intel Xeon).", "HSE06 single point in our DFT code, 4 runs (180 atoms): 952 to 1,019 s each on 16 vCPUs (AMD EPYC)."]}